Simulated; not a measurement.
{"molecule": "SnMeF3", "what": "The cross section and rate for the ionisation of trifluoro(methyl)tin by electrons, with its polarisability, in the gas", "formula": "CH3F3Sn", "ligands": {"Me": "methyl"}, "about": "Each species is calculated as one molecule in vacuum, in its lowest form found. Molecules are chosen to fill series, and some have never been made.", "series": ["The ions of MMeF3, in the gas", "The ions of SnF3X, in the gas", "The ions of SnMeX3, in the gas", "The ions of SnMe₄₋ₙFₙ, in the gas", "The ions of SnMeFₙ, in the gas"], "method": {"structure": "The lowest form found of the neutral, a singlet, from starts that the learned potential OrbMol-v2 proposed. It was relaxed in ωB97X-D3(BJ), in PySCF.", "cross_section": "The binary-encounter-Bethe (BEB) model of Kim and Rudd (Phys. Rev. A 50, 3954), a formula with no fitted constant, on the binding and kinetic energies of Hartree–Fock orbitals from PySCF 2.15.1. Those are in def2-TZVP. The level with the largest share (92%) of the orbital that ωB97X-D3(BJ)'s ion lacks is moved to ωB97M-V's vertical ionisation energy, as is any that lies above that, and the others keep Hartree–Fock's energies, which are often too deep. The rates depend strongly on those levels, so they're rougher than the peak. It's the total over all the ions that a collision gives, but leaves out excitation followed by autoionisation. Orbitals of like energies are listed together. Atoms beyond Ne have that basis uncontracted, and SBKJC core potentials, after Huo and Kim (Chem. Phys. Lett. 319, 576). Ionisation from those cores is left out.", "on_G₀W₀'s_levels": "The same sum, on ωB97X-D3(BJ)'s orbitals in that basis, with their binding energies from PySCF's G₀W₀ (density-fitted, by analytic continuation), and with no level moved. Each estimates a band of the photoelectron spectrum, without spin–orbit coupling, though beyond about 20 eV a real band often breaks up into satellites. Levels that DFT puts deeper than 40 eV only keep DFT's energies, and are marked so. A level's make-up is Löwdin's, in the free atoms' orbitals.", "dipole_and_polarisability": "ωB97M-V without its VV10 term, in PySCF, with all electrons in x2c-TZVPPall and diffuse functions. The polarisability is the electronic part alone, from the dipole in small static fields."}, "checks_against_measurements": ["On 13 measured peak cross sections of main-group molecules (etchants, CO2 and halides of Si, Ga, Ge and Sn), BEB on Hartree–Fock's levels is off by a mean of 1.54 Å² (20.6%), and it misses the limits that were set beforehand (20% in values, 50% in their differences, and 85% of those with the right sign). Its mean signed error is -9.8%, and its largest is 3.71 Å². Its differences between related molecules are 38% off, and 10 of the 11 that are clearly not zero have the right sign. On those 13, BEB on G₀W₀'s levels is off by 22.7%, and misses the limits too. On 7 more (alcohols, oxides of nitrogen and C2H2), which are too few to judge, the two are off by 12.5% and 20.6%, or 16.1% and 19.5% with a rough value for SiMe4.", "The rates, and the cross sections away from the peak, aren't checked.", "On 240 measured photoelectron bands up to 20 eV, of 50 small closed-shell molecules with no metal (matched in order), G₀W₀ is off by a mean of 0.24 eV (1.6%) and at most 1.0 eV, which passes the limit of 3% that was set beforehand. On 58 measured first bands of closed shells, many with heavy atoms, G₀W₀ is off by a mean of 0.15 eV (1.3%) and at most 0.5 eV, which passes the limit of 3% that was set beforehand. Radicals' aren't checked.", "On 16 measured polarisabilities (of hydrides, halides, three metallocenes and OsO4), ωB97M-V is off by a mean of 0.31 Å³ (3.6%), which passes the limit of 6% that was set beforehand, as do its trends. It had no case like this one, so this counts as unchecked."], "vertical_ionisation_energy_eV": {"ωB97M-V": 12.62, "PBE0-D3(BJ)": 12.36, "r²SCAN-D4": 12.01, "B2GP-PLYP-D3(BJ)": 12.65, "CCSD(T)": 12.78}, "Hartree–Fock_orbitals_[binding_eV,kinetic_eV,electrons]": [[13.7, 37.4, 2, "moved to the ionisation energy"], [16.7, 81.7, 6], [16.8, 41.4, 4], [17.1, 75.6, 4], [17.5, 74.4, 2], [17.9, 70.0, 4], [20.2, 59.5, 2], [27.2, 32.5, 2], [41.8, 104.1, 6], [307.1, 435.9, 2], [714.8, 1013.5, 6]], "BEB_cross_section_Å²": {"15 eV": 0.166, "20 eV": 1.18, "30 eV": 3.84, "50 eV": 6.61, "70 eV": 7.68, "100 eV": 8.06, "200 eV": 7.12, "500 eV": 4.56, "1000 eV": 2.86}, "its_peak": {"eV": 102, "Å²": 8.06}, "BEB_rate_coefficient_for_Maxwellian_electrons_m³_per_s": {"kT = 2 eV": {"value": 2.9e-17, "with_the_methods'_highest_and_lowest_ionisation_energies": [2.7e-17, 3.8e-17]}, "kT = 3 eV": {"value": 4.2e-16, "with_the_methods'_highest_and_lowest_ionisation_energies": [4.1e-16, 4.9e-16]}, "kT = 5 eV": {"value": 4.6e-15, "with_the_methods'_highest_and_lowest_ionisation_energies": [4.5e-15, 5e-15]}, "kT = 10 eV": {"value": 3.6e-14, "with_the_methods'_highest_and_lowest_ionisation_energies": [3.6e-14, 3.7e-14]}}, "on_G₀W₀'s_levels": {"G₀W₀_levels_[binding_eV,kinetic_eV,electrons,make-up]": [[13.0, 51.3, 2, "47% C 2p, 40% F 2p"], [14.6, 85.7, 6, "99% F 2p"], [14.9, 82.3, 4, "99% F 2p"], [15.6, 64.6, 6, "69% F 2p"], [16.3, 38.7, 4, "43% C 2p, 25% H 1s"], [18.4, 54.6, 2, "58% F 2p, 23% Sn 5s"], [24.2, 33.3, 2, "52% C 2s, 37% H 1s"], [35.9, 104.6, 6, "91% F 2s"], [281.0, 435.5, 2, "99% C 1s", "DFT's"], [673.1, 1012.9, 6, "100% F 1s", "DFT's"]], "BEB_cross_section_Å²": {"15 eV": 0.14, "20 eV": 1.82, "30 eV": 4.86, "50 eV": 7.91, "70 eV": 9.01, "100 eV": 9.34, "200 eV": 8.14, "500 eV": 5.17, "1000 eV": 3.23}, "its_peak": {"eV": 97, "Å²": 9.34}, "BEB_rate_coefficient_for_Maxwellian_electrons_m³_per_s": {"kT = 2 eV": 3.9e-17, "kT = 3 eV": 6e-16, "kT = 5 eV": 6.3e-15, "kT = 10 eV": 4.6e-14}, "agreement": "Its first level, at 13.04 eV, is 3% above ωB97M-V's vertical ionisation energy. Its peak is 16% above that on Hartree–Fock's levels, and its rate at kT = 3 eV is 42% above theirs."}, "in_ωB97M-V": {"dipole_moment_D": 4.64, "mean_polarisability_Å³": 7.03}, "atoms_in_ωB97X-D3(BJ)_Å": "Sn 0.000 0.000 0.000; C 0.132 1.032 1.818; H 1.124 0.876 2.239; H -0.034 2.092 1.631; H -0.628 0.647 2.497; F -1.720 0.055 -0.805; F 1.173 0.648 -1.347; F 0.402 -1.853 0.124", "run_times": ["ωB97X-D3(BJ) relaxations of a neutral species, with its vibrations, and its single points in four functionals and with spin–orbit coupling, and its ions at that structure, its Hartree–Fock orbitals and its dipole in small fields, in PySCF (8 atoms): 450 s on 4 vCPUs (Intel Xeon).", "ωB97X-D3(BJ) single points of a neutral and its cation, with the neutral's Hartree–Fock orbitals and G0W0 levels, in PySCF (8 atoms): 34 s on 4 vCPUs (Intel Xeon)."]}